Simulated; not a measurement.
{"formula": "C12H26N2O10", "space_group": "P-1", "property": "effective masses", "method": {"name": "r²SCAN+rVV10 without spin–orbit coupling or phonons, as the bare bands' conductivity masses, averaged over each edge's carriers at 300 K", "program": "The DFT code and BoltzTraP2 26.3.1"}, "notes": ["A carrier's mass is the harmonic mean over directions.", "The distance to the next band is the least at one k-point, among the states within 0.1 eV of the edge.", "A density-of-states mass gives the effective density of states at 300 K, and can lie under the conductivity mass where a band isn't parabolic.", "Values are capped at 50 mₑ. A heavier mass is only rough, and the interpolation's noise can make it far too light.", "The remaining notes are on the crystal's structure and ground state.", "The gap in r²SCAN+rVV10 is typically 20 to 30% too narrow, by our tests."], "caution": "Some of these results are doubtful; see the notes after them.", "values": {"electron_mass_mₑ": 6.9, "electron_masses_by_direction_mₑ": {"along a": 2.6, "at 18° from [1−1−1]": 23, "at 20° from [01−1]": "over 50"}, "electron_density_of_states_mass_mₑ": 8.1, "effective_density_of_conduction_states_at_300_K_per_cm3": 5.8e+20, "conduction_bottom_at": "Γ", "distance_to_the_next_conduction_band_eV": 0.18, "hole_mass_mₑ": "over 50", "hole_masses_by_direction_mₑ": {"at 18° from [011]": 26, "at 23° from the normal to the ac plane": "over 50", "at 10° from the normal to the bc plane": "over 50"}, "hole_density_of_states_mass_mₑ": 21, "effective_density_of_valence_states_at_300_K_per_cm3": 2.4e+21, "valence_top_at": "Γ", "distance_to_the_next_valence_band_eV": 0.08}, "structure": {"cell": {"a": 5.628, "b": 8.086, "c": 9.056, "alpha": 87.4, "beta": 73.59, "gamma": 83.38}, "sites": [["C", "2i", 0.0851, 0.2578, 0.4169], ["C", "2i", 0.1155, 0.4463, 0.0075], ["C", "2i", 0.1154, 0.9491, 0.0114], ["C", "2i", 0.167, 0.7047, 0.4697], ["C", "2i", 0.2727, 0.3662, 0.858], ["C", "2i", 0.2933, 0.8843, 0.8625], ["H", "2i", 0.0671, 0.8445, 0.0911], ["H", "2i", 0.0765, 0.1671, 0.334], ["H", "2i", 0.066, 0.3479, 0.0942], ["H", "2i", 0.1501, 0.3699, 0.3552], ["H", "2i", 0.1552, 0.6226, 0.3796], ["H", "2i", 0.2175, 0.0232, 0.0659], ["H", "2i", 0.2341, 0.5187, 0.051], ["H", "2i", 0.2203, 0.074, 0.5477], ["H", "2i", 0.2822, 0.2634, 0.5821], ["H", "2i", 0.2918, 0.639, 0.5321], ["H", "2i", 0.3676, 0.827, 0.3004], ["H", "2i", 0.4444, 0.1584, 0.4189], ["H", "2i", 0.5014, 0.7621, 0.9867], ["O", "2i", 0.2171, 0.3998, 0.736], ["O", "2i", 0.2532, 0.8563, 0.4023], ["O", "2i", 0.2636, 0.9235, 0.7359], ["O", "2i", 0.4602, 0.2631, 0.8673], ["O", "2i", 0.4858, 0.7819, 0.8728], ["N", "2i", 0.2711, 0.1849, 0.4965]], "relaxed_in": "r²SCAN+rVV10", "starting_structure": "a measured one from the Crystallography Open Database"}, "ground_state": {"method": "r²SCAN+rVV10", "program": "dft", "energy_above_hull_meV_per_atom": 107, "magnetic_order": "none"}, "notes_on_the_results": {"notes": ["Electrons, whose edge lies at Γ: 2.63 mₑ along a, 22.9 at 18° from [1−1−1] and 120 at 20° from [01−1], with a harmonic mean of 6.95. Their density-of-states mass, with all bands and valleys, is 8.13 mₑ. At the edge's own wavevector, the next band lies 0.41 eV higher. Among the states within 0.1 eV of the edge, that vertical distance falls to about 0.18 eV.", "Holes, whose edge lies at Γ: 25.5 mₑ at 18° from [011], 72 at 23° from the normal to the ac plane and 190 at 10° from the normal to the bc plane, with a harmonic mean of 51. Their density-of-states mass, with all bands and valleys, is 20.9 mₑ. At the edge's own wavevector, the next band lies 0.24 eV lower. Among the states within 0.1 eV of the edge, that vertical distance falls to about 0.08 eV."], "on_the_method": {"known_error": "We have no test on bands as narrow as its electrons' and holes', whose masses depend strongly on the functional, and whose real carriers often hop as small polarons."}}, "run_times": {"this_property": ["r²SCAN+rVV10 single point with band energies, 5 runs (50 atoms, 32 k-points): from 8 s (bands at 1 k-point) to 49 s (bands at 320 k-points) on 16 vCPUs (AMD EPYC), summing to 2.2 min.", "BoltzTraP2, band interpolation and Boltzmann transport (50 atoms, 8 bands, 345 irreducible k-points): 3 s on 4 vCPUs (AMD EPYC).", "Together these used 35 vCPU-minutes."]}}